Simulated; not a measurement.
{"formula": "La2ScAg3", "space_group": "P4/mmm", "property": "Bader charges", "method": {"name": "r²SCAN, with Bader's analysis of the density", "program": "our DFT code", "known_error": "In our tests on over 100 crystals, our DFT code's and VASP's mean charges of an element differed by 0.01 e in the median, and by about 0.3 e at most, in perchlorates, where our DFT code's match a calculation with all the electrons."}, "notes": ["Sites are numbered by element in the order of the structure's list, and are given only where an element's atoms differ by 0.05 e or more.", "A Bader charge is not an oxidation state: in a salt it's usually smaller, and in an alloy it also counts how the atoms share the space.", "Our own script averages the atoms' charges, and gives any maximum of the density on a bond between two like atoms of a non-metal or metalloid to those atoms.", "Electrons between the atoms, as in an electride, count as an atom's unless the density has a maximum there."], "structure": {"cell": {"a": 3.606, "c": 11.446}, "sites": [["La", "2g", 0, 0, 0.3201], ["Sc", "1a", 0, 0, 0], ["Ag", "1d", 0.5, 0.5, 0.5], ["Ag", "2h", 0.5, 0.5, 0.1315]], "relaxed_in": "r²SCAN", "starting_structure": "a calculated one from the Alexandria database"}, "values": {"mean_charges_e": {"La": 1.23, "Sc": 1.54, "Ag": -1.33}, "charges_of_unlike_sites_e": {"Ag1": -1.25, "Ag2": -1.37}, "mean_basin_volumes_Å3": {"La": 24.8, "Sc": 12.6, "Ag": 28.9}}, "ground_state": {"method": "r²SCAN", "program": "our DFT code", "energy_above_hull_meV_per_atom": 31, "magnetic_order": "none"}, "run_times": {"this_property": ["Our DFT code, r²SCAN single point with Bader charges (6 atoms, 588 k-points): 20 s on 4 vCPUs (AMD EPYC)."]}}